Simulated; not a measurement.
{"formula": "Tb2CoGe2", "space_group": "C2/m", "property": "plasma frequency and Fermi velocity", "method": {"name": "r²SCAN", "program": "Our DFT code and BoltzTraP2 26.3.1", "known_error": "In our tests on 28 metals, its plasma frequencies missed the measured ones by 13% in the median and were mostly too high, most of all in the magnets Fe and FeSn, at 1.7 and 2.6 times the measured."}, "notes": ["BoltzTraP2 interpolated the bands from 2210 irreducible k-points. The sums over the Fermi surface are at 300 K, without spin–orbit coupling, averaged over magnetic domains. The plasma frequency is Drude's, unscreened. All electrons are taken to have one mean free path λ, which isn't calculated. Correlations that make electrons heavier are left out.", "These are the figures of the magnetic order that is given, and can change much with that order.", "The remaining notes are on the crystal's structure and ground state.", "Tb is calculated as trivalent, with its 4f electrons held in the core, so their moment and levels are left out. Its PAW file is pslibrary's, regenerated with an added f projector that was set by agreement with VASP.", "r²SCAN puts the magnetic metals Cr, Fe and Co too low in energy beside many of their compounds, so one that has been made can seem unstable, most of all where that element is among its competing phases.", "r²SCAN can give a metal moments that are too large, or that the real one lacks, and can choose the wrong order."], "caution": "The crystal's structure or ground state is in some doubt; see the notes after the results.", "structure": {"cell": {"a": 10.523, "b": 4.168, "c": 10.246, "beta": 117.39}, "sites": [["Tb", "4i", 0.0073, 0, 0.3328], ["Tb", "4i", 0.1902, 0, 0.1156], ["Co", "4i", 0.2755, 0, 0.6608], ["Ge", "4i", 0.34, 0, 0.4392], ["Ge", "4i", 0.4862, 0, 0.1198]], "relaxed_in": "r²SCAN", "starting_structure": "a calculated one from the Materials Project"}, "values": {"plasma_frequency_eV": 1.86, "rms_fermi_velocity_1e5_m_per_s": 2.36, "resistivity_times_mean_free_path_1e-16_ohm_m2": 36.2, "lowest_plasma_frequency_eV": 1.7, "highest_plasma_frequency_eV": 2.09, "resistivity_times_mean_free_path_along_best_axis_1e-16_ohm_m2": 28.3, "resistivity_times_mean_free_path_along_worst_axis_1e-16_ohm_m2": 42.3}, "ground_state": {"method": "r²SCAN", "program": "our DFT code", "energy_above_hull_meV_per_atom": 26, "magnetic_order_without_4f_moments": "antiferromagnetic"}, "notes_on_the_results": {"notes": ["The plasma frequency is 2.09 eV at 2° from a, 1.76 at 2° from the normal to the ab plane and 1.70 along b, with a root mean square of 1.86. On their own k-mesh, these sums have 0.47 states per eV and atom at the Fermi level.", "The resistivity times λ is 28.3 × 10⁻¹⁶ Ω m² at 3° from a, 41.7 along b and 42.3 at 3° from the normal to the ab plane, with a harmonic mean of 36.2.", "The remaining notes are on the crystal's structure and ground state.", "Started from a learned potential's guess instead, DFT relaxes the crystal into another form, with space group C2/m and 19.90 Å³ per atom, which is 9 meV per atom lower, and which the energy above the hull doesn't count.", "Learned potentials relaxed some other structures of this formula and put them higher, and DFT didn't calculate them, so one may still be lower."]}, "run_times": {"this_property": ["Our DFT code, r²SCAN single point with band energies, 12 runs (20 atoms, 240 k-points, spin-polarised): from 2.1 min (bands at 102 k-points) to 3.8 min (bands at 442 k-points) on 16 vCPUs (AMD EPYC), summing to 33 min.", "BoltzTraP2, band interpolation and Boltzmann transport, 4 runs (20 atoms, 18 bands): from 4 s (102 irreducible k-points) to 20 s (2,210 irreducible k-points) on 4 vCPUs (Intel Xeon), summing to 33 s.", "Together these used 8.8 vCPU-hours."]}}